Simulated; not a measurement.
{"formula": "Tl2CoBr2F2", "space_group": "C2/m", "property": "relaxed structure and formation energy", "method": {"name": "r²SCAN+U+rVV10 (U = 2.3 eV on Co)", "program": "our DFT code", "known_error": "On oxides and halides with a U in our tests, it missed measured formation enthalpies by 0.03 eV per atom and volumes by 2% on average. Its competing phases and elements may have used any of our builds. Put on one zero, their energies agreed within 0.13 meV per atom in nine of ten, but about one magnetic run in fifty ended in another state."}, "notes": ["A learned potential took the relaxation's first steps, and DFT finished it. No distortion of lower symmetry was looked for, except any that an order of spins or orbitals brings, so the crystal may be unstable against one.", "The values with spin–orbit coupling rest on a further run, with no atom moved and the spins started along c. All the others leave it out. In our tests on six compounds, our DFT code and VASP differed by 0.01 eV per atom on average in the coupling's effect on the formation energy.", "The hull is built from a list of measured and predicted phases of these elements, in the same method. Most of those were relaxed by a learned potential and then loosely by DFT, which in a few left the potential's cell as it was.", "The energies of the metals with a U, and of O₂, F₂ and Cl₂, each have a shift that is fitted to measured formation enthalpies.", "In our tests on fluorides of Cr and Co, the method favoured the metal's higher valence by about 0.2 eV per metal atom, which bears on the energy above the hull.", "The formation energy is relative to hcp Tl, Co's fitted energy, solid Br₂ and F₂'s fitted energy.", "Our list of phases has no other structure of this formula, so none was compared.", "Its gap is called direct or indirect in the zone of the magnetic cell, which is twice as large as the crystal's primitive cell and folds its bands.", "In our tests on five chlorides and bromides, the gap in r²SCAN with a U was up to 1.5 eV too narrow. We have tested no fluoride, whose gap may be several eV too narrow.", "r²SCAN+U+rVV10 can choose the wrong magnetic order, or give one to a crystal that really has none."], "caution": "Some of these results are doubtful; see the notes after them.", "values": {"formation_energy_eV_per_atom": -1.478, "energy_above_hull_meV_per_atom": 70, "band_gap_eV": 2.96, "gap_is_direct": false, "least_direct_gap_eV": 3.05, "density_g_per_cm3": 6.88, "volume_Å3_per_atom": 22.94, "magnetic_order": "antiferromagnetic", "kind_of_order_is_decided_in_this_method": true, "net_moment_μB_per_formula_unit": 0.0, "formation_energy_with_spin_orbit_eV_per_atom": -1.425, "band_gap_with_spin_orbit_eV": 2.92, "dimensions_of_bonding": 2, "is_polar": false, "nearest_neighbours_Å": {"Co–F": 1.97, "Tl–F": 2.62, "Co–Br": 2.66}, "neighbours": {"Tl": "3 F (2 at 2.62 and 1 at 2.66 Å) and 5 Br (1 at 3.31, 2 at 3.53 and 2 at 3.60 Å)", "Co": "2 F at 1.97 Å (180° apart) and 4 Br at 2.66 Å [CoF₂Br₄ octahedron, angles 86 to 94°]", "Br": "2 Co at 2.66 Å (94° apart) and 5 Tl (1 at 3.31, 2 at 3.53 and 2 at 3.60 Å)", "F": "1 Co at 1.97 Å and 3 Tl (2 at 2.62 and 1 at 2.66 Å)"}, "shortest_distances_of_other_pairs_Å": {"Tl–Tl": 3.79, "Tl–Co": 3.83, "Co–Co": 3.89}, "lowest_mixture_of_other_formulas": [{"formula": "TlBr", "space_group": "Pm-3m", "share_of_atoms": 0.571, "formation_energy_eV_per_atom": -0.954, "structure_is_from": "the Materials Project"}, {"formula": "CoF2", "space_group": "P4_2/mnm", "share_of_atoms": 0.429, "formation_energy_eV_per_atom": -2.341, "structure_is_from": "the Materials Project"}], "energy_above_that_mixture_meV_per_atom": 70}, "structure": {"cell": {"a": 12.507, "b": 3.89, "c": 7.864, "beta": 122.93}, "sites": [["Tl", "4i", 0.1723, 0, 0.7198], ["Co", "2a", 0, 0, 0], ["Br", "4i", 0.4412, 0, 0.7328], ["F", "4i", 0.1745, 0, 0.0603]], "relaxed_in": "r²SCAN+U+rVV10 (U = 2.3 eV on Co)", "before_relaxation": {"source": "a calculated one from the Alexandria database", "space_group": "C2/m", "cell": {"a": 12.846, "b": 3.996, "c": 7.917, "beta": 120.57}, "sites": [["Tl", "4i", 0.1824, 0, 0.7253], ["Co", "2a", 0, 0, 0], ["Br", "4i", 0.4504, 0, 0.7398], ["F", "4i", 0.1704, 0, 0.0624]]}}, "notes_on_the_results": {"notes": ["Through its 5 Br and 3 F, Tl shares faces with 3 Tl and 1 Co, edges with 6 Tl and 3 Co, and corners with 4 Tl and 4 Co. Through its 4 Br and 2 F, Co shares faces with 2 Tl, edges with 6 Tl and 2 Co, and corners with 8 Tl.", "The strongest bonds, judged by their lengths, form layers, and the shortest contact between those is Tl–Br at 3.60 Å.", "Occupations of the d shells' natural orbitals, out of 1 for each spin, with U = 2.3 eV on Co: Co, majority 1.00 × 4, 0.99 and minority 1.00, 0.99, 0.13, 0.11, 0.04.", "The electrons with a U may settle in several states, and this is the lowest that a search found in this cell."]}, "run_times": {"relaxation_and_ground_state": ["The learned potential PET-OMat, first guess at the structure, which DFT may not use (7 atoms): 7 s on 4 vCPUs (AMD EPYC).", "Our DFT code, r²SCAN+U+rVV10 single point, 13 runs: from 6 s (7 atoms, 60 k-points, light settings) to 18 s (14 atoms, 30 k-points, spin-polarised, light settings) on 4 vCPUs (Intel Xeon), summing to 2.8 min.", "Our DFT code, r²SCAN+U+rVV10 single point (14 atoms, 36 k-points, spin-polarised, light settings): 6 s on 16 vCPUs (Intel Xeon).", "Our DFT code, r²SCAN+U+rVV10 search for the lowest filling of the orbitals, 2 runs (spin-polarised, light settings): 25 s (14 atoms, 12 k-points) and 3.2 min (7 atoms, 24 k-points) on 4 vCPUs (Intel Xeon).", "Our DFT code, r²SCAN+U+rVV10 relaxation, 5 runs (spin-polarised): from 10 s (7 atoms, 60 k-points, 3 steps) to 37 s (7 atoms, 240 k-points, 3 steps) on 16 vCPUs (Intel Xeon), summing to 2.1 min.", "Our DFT code, r²SCAN+U+rVV10 single point with band energies, 4 runs (14 atoms, spin-polarised): from 9 s (25 k-points, bands at 12 k-points) to 32 s (120 k-points, bands at 30 k-points) on 16 vCPUs (Intel Xeon), summing to 92 s.", "Our DFT code, r²SCAN+U+rVV10+SOC single point with band energies (14 atoms, 25 k-points, bands at 12 k-points): 31 s on 16 vCPUs (Intel Xeon).", "Together these used 94 vCPU-minutes."]}}